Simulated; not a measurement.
{"formula": "BaPd2F6", "space_group": "I4/mmm", "property": "electric field gradients and quadrupole couplings", "method": {"name": "r²SCAN", "program": "dft", "known_error": "In our tests on 74 crystals, none a known magnet or with a U, 83 quadrupole couplings lay typically 10% from the measured ones, but small ones can be far off, and in four salts with nearly degenerate d orbitals Fe's Mössbauer splittings were mostly 1.6 to 3 times too large."}, "notes": ["The gradients are for atoms at rest. Vzz is the tensor's principal value of largest size. A coupling is the size of eQVzz/h, for the isotope's tabulated quadrupole moment Q (Stone, IAEA, INDC(NDS)-0833, 2021). A site's number counts its element's sites in the structure's order.", "The gradients are those of the magnetic state, whose order, uneven filling of the orbitals or slight distortion can give a site a gradient or an asymmetry that the structure's symmetry forbids. Where it makes a site's atoms differ, the largest is given. An NQR line leaves out the hyperfine field of that order, which would split it.", "The remaining notes are on the crystal's structure and ground state.", "r²SCAN can choose the wrong magnetic order, or give one to a crystal that really has none."], "caution": "The crystal's structure or ground state is in some doubt; see the notes after the results.", "structure": {"cell": {"a": 4.531, "c": 13.973}, "sites": [["Ba", "2a", 0, 0, 0], ["Pd", "4d", 0, 0.5, 0.25], ["F", "4e", 0, 0, 0.2457], ["F", "8g", 0, 0.5, 0.1035]], "relaxed_in": "r²SCAN", "starting_structure": "a calculated one from the Alexandria database"}, "values": {"sites": {"Ba": {"Vzz_1e21_V_per_m2": 4.31, "asymmetry": 0.11, "Vzz_axis": "along c", "isotope": "137Ba", "quadrupole_coupling_size_MHz": 24.6, "highest_NQR_line_MHz": 12.3}, "Pd": {"Vzz_1e21_V_per_m2": null}, "F1": {"Vzz_1e21_V_per_m2": -13.4, "asymmetry": 0.05}, "F2": {"Vzz_1e21_V_per_m2": 11.5, "asymmetry": 0.2}}}, "ground_state": {"method": "r²SCAN", "program": "dft", "energy_above_hull_meV_per_atom": 72, "magnetic_order": "antiferromagnetic"}, "notes_on_the_results": {"notes": ["In 10²¹ V/m², Vzz comes out as −16.8 (asymmetry 0.01) at Pd. That isn't given as a value, since it's what is left of large parts that cancel, on which our codes have disagreed.", "The remaining notes are on the crystal's structure and ground state.", "Without a U, the gap in r²SCAN of a compound with moments on an open d shell can be several times too narrow."]}, "run_times": {"this_property": ["r²SCAN single point with electric field gradients (18 atoms, 144 k-points, spin-polarised): 15 s on 16 vCPUs (AMD EPYC)."]}}